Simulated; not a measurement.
{"property": "hyperfine couplings of a paramagnetic defect, as ESR and ENDOR would see them", "host": "wurtzite ZnO", "formula": "ZnO", "defect": "Al on a site of Zn next to a vacancy of Zn", "symbol": "Al_Zn–v_Zn", "charge": 1, "spin_S": "1", "method": "Every coupling is calculated by DFT, and not measured, in the plane-wave PAW program VASP 6.6.1 (a patched build), with the tensors as in Szász, Hornos, Marsman and Gali (Phys. Rev. B 88, 075202). Each is under its method's name: the screened hybrid HSE06; DD-PBE0, an unscreened hybrid with a share of 1/ε∞ = 0.229 of exact exchange (with ε∞ from r²SCAN in our DFT code); the meta-GGA r²SCAN; or the GGA PBEsol. With less exact exchange a trapped carrier tends to spread further. The cell has 140 sites, on r²SCAN's lattice from our DFT code, with the Γ point alone, a cutoff of 400 eV and the PAW files Al_GW, O and Zn_GW. The starting structure and the spin came from an earlier search over sites, shapes and spins, in r²SCAN and HSE06 in our DFT code. HSE06 relaxed it at that spin, aiming at forces under 0.05 eV/Å. Each method was then made self-consistent at that one structure and spin, from HSE06's orbitals. To show the one k-point's error, which is probably smaller in the hybrids, PBEsol was also run on a 2×2×2 Monkhorst–Pack mesh. The contact term includes VASP's perturbative term for the core's polarisation at O, which VASP finds with a GGA's potential in every method. It leaves out the frozen core's polarisation at Al and Zn. No zero-field splitting is given, since this method can't give one for spins on heavier atoms or on separate anions. The calculation is scalar-relativistic, with no spin–orbit coupling, and so has no g shift and no orbital term. It has no vibrations either. Nuclear spins, moments and abundances are from EasySpin's table, after Stone (IAEA INDC(NDS)-0658 and 0650). For Zn the quadrupole moment is from Stone's later table (INDC(NDS)-0833).", "lab_check": "For nuclei other than transition-metal guests' own, the method passed its check against 73 measured couplings of 45 centres: HSE06's median error in a coupling's size was 7%, with 65 within 30%. DD-PBE0's was 7%, r²SCAN's 10% and PBEsol's 19%. HSE06's median error in 16 measured quadrupole couplings' sizes was 8%, and 58 of 71 centres had the point group of their source's model. Signs weren't checked, and many of the measured values were read from abstracts or from others' tables. Another 8 measured centres have no finished calculation.", "known_error": "In tests in HSE06 on a few centres, the largest coupling of the atom with the most spin changed by up to 7% in a cell twice as large (5 centres, in SiC, AlN, Si₃N₄ and HfO₂), by up to 3% with a higher cutoff and finer grids (9 centres), and by under 1% when relaxed further (10). In the first two of those tests, weaker couplings changed by up to 11% and 6%. All of those were at the Γ point. For five more centres in smaller cells of InGaZnO₄, In₂O₃ and ZnO, three of them at a mean-value point, the higher cutoff and finer grids changed none by over 4%. In narrower gaps the spin reaches further, and the errors are larger: for Se⁺ in Si, in PBEsol, 512 sites on a mesh changed the nearest Si's coupling by about 20%, and a weaker one by over a factor of two. Each PAW file was tested on a few small radicals or free ions, against all-electron X2C in PySCF in the same functional, with the coupling's operator by our own code. Each isotope below has VASP's error in a for the worst test with s-like spin, and for the worst with pure p or d spin, whose a comes from polarisation alone, where there was such a test. Those errors are percentages of the all-electron HSE06 value, and a positive one lies on the side away from zero. With p or d spin, much of r²SCAN's and PBEsol's difference from HSE06 in a is this error in the core's treatment, so b and the atoms' spins compare the functionals more fairly. The field gradients weren't tested in that way. Quadrupole couplings of B, Zn, Ga, Ge and In may be somewhat off. Searching 61 defects again, with three times the random moves, found a lower state at 7 of their 183 stable charges (4%).", "definitions": "Couplings are for H = S·A·I, with the state's whole spin S, and include the sign of the isotope's magnetic moment. The isotropic part a is the contact term. The axial part b is half of the dipolar principal value of largest size, so an axial tensor has a + 2b along its axis and a − b across it. At g = 2, 28.0 MHz splits a line by 1 mT. Vzz is the electric field gradient's principal value of largest size, and η is |Vxx − Vyy|/|Vzz|. In the methods other than HSE06, b and Vzz are from the principal values whose axes lie nearest to HSE06's. An atom's spin is the net spin, in electrons, of all the space that is nearer to it than to any other atom, so a vacancy's is shared among its neighbours. The parts by angular momentum are those within its PAW sphere, which misses much of a diffuse orbital and can take in some of a neighbour's. Places are in Å from the defect's middle. They and the axes are in the Cartesian frame of the primitive cell below. A small v is a vacancy.", "notes": ["The quadrupole coupling of Al may be somewhat too small, through its PAW file."], "structure_in_HSE06": {"in_words": "One Al lies on a 4-fold site of Zn, with 4 O at 1.73 to 1.81 Å. A 4-fold site of Zn is empty, 3.21 Å from the Al.", "atoms_as_element_x_y_z_spin": ["Al 0.00 -0.93 1.31 0.00", "O 0.00 0.77 0.93 0.00", "O 1.47 -1.79 0.74 0.00", "O -1.47 -1.79 0.74 0.00", "O 0.00 -1.00 3.12 0.00", "O 0.00 -0.96 -1.97 0.05", "O 1.83 1.98 -2.04 0.86", "O -1.84 1.99 -2.04 0.86"]}, "spin_on_all_atoms_by_element": {"HSE06": {"Al": 0.0, "O": 1.96, "Zn": 0.04}, "DD-PBE0": {"Al": 0.0, "O": 1.95, "Zn": 0.05}, "r²SCAN": {"Al": 0.0, "O": 1.83, "Zn": 0.17}, "PBEsol": {"Al": 0.0, "O": 1.72, "Zn": 0.28}, "PBEsol on the mesh": {"Al": 0.0, "O": 1.74, "Zn": 0.26}}, "isotopes": {"²⁷Al": {"I": "5/2", "γ/2π_MHz/T": 11.103, "Q_barn": 0.1466, "natural_abundance_percent": 100.0, "tests_on_radicals": {"with s-like spin": {"all_electron_a_in_HSE06_MHz": 640, "VASP's_error_percent": {"HSE06": -1, "r²SCAN": -5, "PBEsol": 0}}, "with pure p spin": {"all_electron_a_in_HSE06_MHz": -118, "VASP's_error_percent": {"HSE06": 4, "r²SCAN": 11, "PBEsol": -4}}, "VASP's_error_in_b_in_HSE06_percent": 0}}, "¹⁷O": {"I": "5/2", "γ/2π_MHz/T": -5.774, "Q_barn": -0.0256, "natural_abundance_percent": 0.038, "tests_on_radicals": {"with s-like spin": {"all_electron_a_in_HSE06_MHz": -275, "VASP's_error_percent": {"HSE06": 3, "r²SCAN": 15, "PBEsol": 6}}, "with pure p spin": {"all_electron_a_in_HSE06_MHz": -58.8, "VASP's_error_percent": {"HSE06": 5, "r²SCAN": 69, "PBEsol": 19}}, "VASP's_error_in_b_in_HSE06_percent": 2}}, "⁶⁷Zn": {"I": "5/2", "γ/2π_MHz/T": 2.669, "Q_barn": 0.122, "natural_abundance_percent": 4.1, "tests_on_radicals": {"with s-like spin": {"all_electron_a_in_HSE06_MHz": 577, "VASP's_error_percent": {"HSE06": -2, "r²SCAN": -1, "PBEsol": 0}}, "VASP's_error_in_b_in_HSE06_percent": 3}}}, "about_the_shells": "No symmetry was imposed on the runs. The approximate point group has those of the crystal's operations that keep the nearby atoms within 0.07 Å (0.2 Å in a flexible network, if its bonds match), and the main spins and their couplings within 15%, in HSE06 or on a mesh if one was run. Spins and tensors are averaged over it, since the supercell and its k-point often have less symmetry than the defect. Where they split like nuclei by more than that, the group found is too low. A shell is the nuclei of one element that lie about as far from the defect's middle and whose principal values match within about 5% of the largest, by symmetry or by chance. Its values are their mean, and its place, neighbours and axis are those of one of them. Only the defect's own atoms, those with the most spin and the most strongly coupled are given, and none that lies nearly as close to the defect's image in the next cell. The values are for one frozen structure, whose spin can be gathered on fewer atoms than ESR finds. A real centre that hops or tunnels between like distortions shows their average, and one on another of the host's sites may differ.", "approximate_point_group": "Cs", "shells": [{"nucleus": "²⁷Al", "count": 1, "role": "the defect's own", "place_Å": "0.00 -0.93 1.31", "from_the_nearest_atom_with_the_most_spin_Å": 4.8, "neighbours": "4 O at 1.73 to 1.81 Å", "spin_on_each_atom": {"HSE06": 0.0, "DD-PBE0": 0.0, "r²SCAN": 0.0, "PBEsol": 0.0, "PBEsol on the mesh": 0.0}, "isotropic_a_MHz": {"HSE06": -0.23, "DD-PBE0": -0.24, "r²SCAN": -0.39, "PBEsol": -0.42, "PBEsol on the mesh": -0.41}, "axial_b_MHz": {"HSE06": 0.14, "DD-PBE0": 0.14, "r²SCAN": 0.1, "PBEsol": 0.08, "PBEsol on the mesh": 0.09}, "principal_values_in_HSE06_MHz": [-0.37, -0.37, 0.06], "axis_of_b_in_HSE06": "0.00 -0.69 0.72", "quadrupole_coupling_eQVzz/h_MHz": {"HSE06": -5.71, "DD-PBE0": -5.7, "r²SCAN": -5.6, "PBEsol": -5.67, "PBEsol on the mesh": -5.64}, "η_in_HSE06": 0.46}, {"nucleus": "¹⁷O", "count": 2, "role": "the one with the most spin in HSE06", "place_Å": "1.83 1.98 -2.04", "neighbours": "3 Zn at 2.00 to 2.01 Å", "spin_on_each_atom": {"HSE06": 0.859, "DD-PBE0": 0.843, "r²SCAN": 0.572, "PBEsol": 0.423, "PBEsol on the mesh": 0.454}, "spin_in_its_sphere_in_HSE06": {"s": 0.013, "p": 0.681}, "isotropic_a_MHz": {"HSE06": -27.0, "DD-PBE0": -25.7, "r²SCAN": -35.0, "PBEsol": -8.72, "PBEsol on the mesh": -9.42}, "core's_part_of_a_in_HSE06_MHz": 54.1, "axial_b_MHz": {"HSE06": -62.7, "DD-PBE0": -61.8, "r²SCAN": -41.7, "PBEsol": -28.2, "PBEsol on the mesh": -30.9}, "principal_values_in_HSE06_MHz": [-152, 35.8, 35.6], "axis_of_b_in_HSE06": "0.80 0.50 -0.32", "quadrupole_coupling_eQVzz/h_MHz": {"HSE06": -13.3, "DD-PBE0": -13.0, "r²SCAN": -6.89, "PBEsol": -2.98, "PBEsol on the mesh": -3.66}, "η_in_HSE06": 0.01}, {"nucleus": "¹⁷O", "count": 1, "place_Å": "0.00 -0.96 -1.97", "from_the_nearest_atom_with_the_most_spin_Å": 3.47, "neighbours": "3 Zn at 1.89 to 1.91 Å", "spin_on_each_atom": {"HSE06": 0.047, "DD-PBE0": 0.054, "r²SCAN": 0.137, "PBEsol": 0.128, "PBEsol on the mesh": 0.146}, "spin_in_its_sphere_in_HSE06": {"s": 0.002, "p": 0.043}, "isotropic_a_MHz": {"HSE06": -4.6, "DD-PBE0": -4.89, "r²SCAN": -10.4, "PBEsol": -4.41, "PBEsol on the mesh": -5.37}, "core's_part_of_a_in_HSE06_MHz": 3.49, "axial_b_MHz": {"HSE06": -3.72, "DD-PBE0": -4.3, "r²SCAN": -10.1, "PBEsol": -8.77, "PBEsol on the mesh": -10.2}, "principal_values_in_HSE06_MHz": [-12.0, -1.33, -0.43], "axis_of_b_in_HSE06": "0.00 0.99 0.12", "quadrupole_coupling_eQVzz/h_MHz": {"HSE06": 2.68, "DD-PBE0": 2.56, "r²SCAN": 1.33, "PBEsol": 1.63, "PBEsol on the mesh": 1.39}, "η_in_HSE06": 0.07}, {"nucleus": "⁶⁷Zn", "count": 2, "place_Å": "1.61 3.82 -1.27", "from_the_nearest_atom_with_the_most_spin_Å": 2.0, "neighbours": "4 O at 1.94 to 2.00 Å", "spin_on_each_atom": {"HSE06": 0.006, "DD-PBE0": 0.007, "r²SCAN": 0.014, "PBEsol": 0.018, "PBEsol on the mesh": 0.018}, "spin_in_its_sphere_in_HSE06": {"s": -0.005, "p": -0.006, "d": 0.017}, "isotropic_a_MHz": {"HSE06": -10.0, "DD-PBE0": -10.1, "r²SCAN": -10.6, "PBEsol": -7.89, "PBEsol on the mesh": -7.98}, "axial_b_MHz": {"HSE06": -1.0, "DD-PBE0": -1.04, "r²SCAN": -1.26, "PBEsol": -1.16, "PBEsol on the mesh": -1.16}, "principal_values_in_HSE06_MHz": [-12.0, -9.29, -8.79], "axis_of_b_in_HSE06": "0.48 -0.29 0.83", "quadrupole_coupling_eQVzz/h_MHz": {"HSE06": 13.9, "DD-PBE0": 13.8, "r²SCAN": 10.9, "PBEsol": 9.34, "PBEsol on the mesh": 9.55}, "η_in_HSE06": 0.26}, {"nucleus": "⁶⁷Zn", "count": 2, "place_Å": "3.31 0.87 -1.28", "from_the_nearest_atom_with_the_most_spin_Å": 2.0, "neighbours": "4 O at 1.94 to 2.00 Å", "spin_on_each_atom": {"HSE06": 0.005, "DD-PBE0": 0.006, "r²SCAN": 0.012, "PBEsol": 0.016, "PBEsol on the mesh": 0.016}, "spin_in_its_sphere_in_HSE06": {"s": -0.005, "p": -0.006, "d": 0.016}, "isotropic_a_MHz": {"HSE06": -9.32, "DD-PBE0": -9.34, "r²SCAN": -10.1, "PBEsol": -7.84, "PBEsol on the mesh": -7.75}, "axial_b_MHz": {"HSE06": -0.88, "DD-PBE0": -0.92, "r²SCAN": -1.08, "PBEsol": -1.03, "PBEsol on the mesh": -1.01}, "principal_values_in_HSE06_MHz": [-11.1, -8.81, -8.08], "axis_of_b_in_HSE06": "0.02 0.51 0.86", "quadrupole_coupling_eQVzz/h_MHz": {"HSE06": 13.6, "DD-PBE0": 13.5, "r²SCAN": 10.7, "PBEsol": 9.29, "PBEsol on the mesh": 9.44}, "η_in_HSE06": 0.32}, {"nucleus": "⁶⁷Zn", "count": 2, "place_Å": "1.61 1.85 -4.03", "from_the_nearest_atom_with_the_most_spin_Å": 2.01, "neighbours": "4 O at 1.93 to 2.01 Å", "spin_on_each_atom": {"HSE06": 0.008, "DD-PBE0": 0.009, "r²SCAN": 0.016, "PBEsol": 0.02, "PBEsol on the mesh": 0.021}, "spin_in_its_sphere_in_HSE06": {"s": -0.005, "p": -0.006, "d": 0.018}, "isotropic_a_MHz": {"HSE06": -8.94, "DD-PBE0": -9.01, "r²SCAN": -9.91, "PBEsol": -7.42, "PBEsol on the mesh": -7.87}, "axial_b_MHz": {"HSE06": 1.08, "DD-PBE0": 1.13, "r²SCAN": 1.3, "PBEsol": 1.1, "PBEsol on the mesh": 1.27}, "principal_values_in_HSE06_MHz": [-10.2, -9.8, -6.78], "axis_of_b_in_HSE06": "0.62 0.35 0.70", "quadrupole_coupling_eQVzz/h_MHz": {"HSE06": 14.1, "DD-PBE0": 13.9, "r²SCAN": 8.91, "PBEsol": 6.9, "PBEsol on the mesh": 7.27}, "η_in_HSE06": 0.08}, {"nucleus": "¹⁷O", "count": 2, "place_Å": "3.23 4.66 -1.94", "from_the_nearest_atom_with_the_most_spin_Å": 3.02, "neighbours": "4 Zn at 1.95 to 1.99 Å", "spin_on_each_atom": {"HSE06": 0.034, "DD-PBE0": 0.036, "r²SCAN": 0.048, "PBEsol": 0.047, "PBEsol on the mesh": 0.047}, "spin_in_its_sphere_in_HSE06": {"s": 0.001, "p": 0.032}, "isotropic_a_MHz": {"HSE06": -2.24, "DD-PBE0": -2.12, "r²SCAN": -2.9, "PBEsol": -0.89, "PBEsol on the mesh": -1.13}, "core's_part_of_a_in_HSE06_MHz": 2.63, "axial_b_MHz": {"HSE06": -3.16, "DD-PBE0": -3.31, "r²SCAN": -4.17, "PBEsol": -3.66, "PBEsol on the mesh": -3.71}, "principal_values_in_HSE06_MHz": [-8.55, 0.93, 0.9], "axis_of_b_in_HSE06": "0.61 0.79 -0.05", "quadrupole_coupling_eQVzz/h_MHz": {"HSE06": -0.7, "DD-PBE0": -0.73, "r²SCAN": -0.74, "PBEsol": -0.57, "PBEsol on the mesh": -0.65}, "η_in_HSE06": 0.29}, {"nucleus": "¹⁷O", "count": 2, "place_Å": "-4.86 1.86 -1.94", "from_the_nearest_atom_with_the_most_spin_Å": 3.03, "neighbours": "4 Zn at 1.95 to 1.98 Å", "spin_on_each_atom": {"HSE06": 0.029, "DD-PBE0": 0.03, "r²SCAN": 0.041, "PBEsol": 0.043, "PBEsol on the mesh": 0.041}, "spin_in_its_sphere_in_HSE06": {"s": 0.001, "p": 0.027}, "isotropic_a_MHz": {"HSE06": -1.8, "DD-PBE0": -1.68, "r²SCAN": -2.13, "PBEsol": -0.39, "PBEsol on the mesh": -0.85}, "core's_part_of_a_in_HSE06_MHz": 2.25, "axial_b_MHz": {"HSE06": -2.73, "DD-PBE0": -2.84, "r²SCAN": -3.47, "PBEsol": -3.09, "PBEsol on the mesh": -3.17}, "principal_values_in_HSE06_MHz": [-7.26, 0.94, 0.9], "axis_of_b_in_HSE06": "0.98 -0.16 0.05", "quadrupole_coupling_eQVzz/h_MHz": {"HSE06": -0.57, "DD-PBE0": -0.6, "r²SCAN": -0.68, "PBEsol": -0.56, "PBEsol on the mesh": -0.58}, "η_in_HSE06": 0.25}], "agreement_between_methods": {"about": "Each is against HSE06. The overlap is 1 − Σ|s − s′|/Σ(|s| + |s′|) over all atoms, and is 1 where their spins are the same. The counts and the mean are over the shells above that have a principal value of 5 MHz or more in HSE06, and the mean is of the changes' sizes, in the principal value whose axis lies nearest to that of HSE06's largest. DD-PBE0 has nearly HSE06's share of exact exchange in this host, so their agreement is little test.", "DD-PBE0": {"overlap_of_the_atoms'_spins": 0.98, "shells_with_the_same_sign_of_a": "7 of 7", "same_strongest_shell": true, "mean_change_in_the_largest_principal_value_percent": 3}, "r²SCAN": {"overlap_of_the_atoms'_spins": 0.72, "shells_with_the_same_sign_of_a": "7 of 7", "same_strongest_shell": true, "mean_change_in_the_largest_principal_value_percent": 37}, "PBEsol": {"overlap_of_the_atoms'_spins": 0.57, "shells_with_the_same_sign_of_a": "7 of 7", "same_strongest_shell": true, "mean_change_in_the_largest_principal_value_percent": 29}}, "host_crystal": {"space_group": "P6_3mc", "primitive_cell_Å": ["3.2354 0.0000 0.0000", "-1.6177 2.8020 0.0000", "0.0000 0.0000 5.2115"], "supercell_matrix": [[2, 4, -1], [1, -3, -1], [-4, -3, -1]], "nearest_image_Å": 12.4}, "run_times": ["a rough start in PBEsol or PBEsol+U, an HSE06 relaxation, and the couplings in HSE06 and then in the three other methods, and in PBEsol on a mesh, in VASP (139 atoms): 7,313 s on 32 vCPUs (AMD EPYC)."]}